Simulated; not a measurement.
{"formula": "C9H9NO5S", "space_group": "P-1", "property": "orbital make-up of the electronic states", "method": {"name": "r²SCAN+rVV10, with Löwdin's projections of the states", "program": "our DFT code", "known_error": "In our tests on 61 crystals, our DFT code and VASP agreed within 0.05 eV on a centre and 1 point on a share nine times in ten, but another choice of orbitals often changes a share by 10 to 60% of itself, and typically moves a centre by 0.1 eV, or by 0.3 for an early metal's d and 0.7 for a metal's p."}, "notes": ["Our DFT code projects the states on free atoms' orbitals, made orthogonal by Löwdin's method, and our own script averages over energy, so counts and shares are approximate.", "A shell's centre is the mean energy of the middle 80% of its filled states, over all its element's atoms, and its marks are the means around their 10% and 90% points. Its count includes its share of the bonds, so a formally empty shell has one too.", "Energies are from the valence-band top, and states are counted down to −12 eV. A shell may have gaps between its marks, so its centre is a mean and needn't be a level. Weight in a distant band can pull a mark far out, and the centre too.", "The shares of the highest filled and the lowest empty state are means over any states that are degenerate with them. Those within 0.3 eV can differ, since a flatter band nearby can outweigh that state.", "The rest of the states lies in shells that aren't named, such as most elements' outer s, or in no orbital, as between the atoms.", "The remaining notes are on the crystal's structure and ground state.", "In a crystal of molecules, the gap in r²SCAN+rVV10 was typically 35 to 45% narrower than by G₀W₀ in our tests."], "caution": "Some of these results are doubtful; see the notes after them.", "values": {"filled_shells": {"C 2p": {"electrons_per_atom": 2.8, "centre_eV": -4.8, "lower_mark_eV": -9.7, "upper_mark_eV": -0.9}, "H 1s": {"electrons_per_atom": 0.6, "centre_eV": -5.9, "lower_mark_eV": -10.0, "upper_mark_eV": -3.1}, "O 2p": {"electrons_per_atom": 4.8, "centre_eV": -3.19, "lower_mark_eV": -7.3, "upper_mark_eV": -0.7}, "N 2p": {"electrons_per_atom": 3.5, "centre_eV": -6.68, "lower_mark_eV": -11.1, "upper_mark_eV": -2.4}, "S 3p": {"electrons_per_atom": 1.3, "centre_eV": -6.38, "lower_mark_eV": -10.2, "upper_mark_eV": -3.2}}, "shares_within_0.3_eV_of_the_valence_band_top_percent": {"C 2p": 79, "O 2p": 13, "N 2p": 7, "the rest": 2}, "shares_within_0.3_eV_of_the_conduction_band_bottom_percent": {"C 2p": 79, "N 2p": 17, "O 2p": 1, "the rest": 3}, "shares_of_the_highest_filled_state_percent": {"C 2p": 75, "O 2p": 17, "N 2p": 6, "the rest": 2}, "shares_of_the_lowest_empty_state_percent": {"C 2p": 78, "N 2p": 17, "O 2p": 1, "the rest": 3}}, "structure": {"cell": {"a": 7.374, "b": 8.368, "c": 8.37, "alpha": 113.36, "beta": 96.08, "gamma": 97.83}, "sites": [["C", "2i", 0.0634, 0.1808, 0.2728], ["C", "2i", 0.1419, 0.145, 0.411], ["C", "2i", 0.201, 0.4851, 0.4249], ["C", "2i", 0.2281, 0.657, 0.43], ["C", "2i", 0.2509, 0.2814, 0.5582], ["C", "2i", 0.2847, 0.4558, 0.569], ["C", "2i", 0.3397, 0.7955, 0.5735], ["C", "2i", 0.3987, 0.6008, 0.7145], ["C", "2i", 0.4256, 0.767, 0.7157], ["H", "2i", 0.0278, 0.9201, 0.8439], ["H", "2i", 0.0311, 0.363, 0.1771], ["H", "2i", 0.1139, 0.0098, 0.3982], ["H", "2i", 0.2227, 0.2541, 0.9434], ["H", "2i", 0.3134, 0.2574, 0.6677], ["H", "2i", 0.3802, 0.1569, 0.88], ["H", "2i", 0.3617, 0.9269, 0.5757], ["H", "2i", 0.4647, 0.5771, 0.8229], ["H", "2i", 0.5154, 0.8777, 0.826], ["O", "2i", 0.1063, 0.7404, 0.0369], ["O", "2i", 0.1314, 0.6829, 0.2952], ["O", "2i", 0.2578, 0.1395, 0.9101], ["O", "2i", 0.2804, 0.5137, 0.0463], ["O", "2i", 0.4095, 0.8266, 0.2254], ["N", "2i", 0.0934, 0.3449, 0.2833], ["S", "2i", 0.2439, 0.6903, 0.1347]], "relaxed_in": "r²SCAN+rVV10", "starting_structure": "a measured one from the Crystallography Open Database"}, "ground_state": {"method": "r²SCAN+rVV10", "program": "our DFT code", "energy_above_hull_meV_per_atom": 201, "magnetic_order": "none"}, "notes_on_the_results": {"notes": ["What a shell has below the lowest energy that is counted, as in the 2s bands of N, O and F, is left out, so its count can be short. That limit may run through a band here, so the marks and centres of H 1s, N 2p and S 3p may depend on it.", "The remaining notes are on the crystal's structure and ground state.", "Its volume ends 6% smaller than in the measured structure from which it began. The calculation leaves out thermal and zero-point expansion."]}, "run_times": {"this_property": ["Our DFT code, r²SCAN+rVV10 single point with density of states (50 atoms, 4×4×4 k-mesh, 8×8×8 k-mesh for the density of states): 1.7 min on 16 vCPUs (AMD EPYC)."]}}